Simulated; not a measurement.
{"formula": "Zr3Sn2Se8", "space_group": "C2/m", "property": "point defect", "of": {"defect": "Sb on Sn's site"}, "method": {"name": "HSE06 supercell at one k-point, with the atoms held where r²SCAN+rVV10 left them after a search in PBEsol, and corrected for its size", "program": "VASP 6.6.1, with our DFT code for the band gap and the permittivities, our DFT code for the step to the valence-band top, and pydefect 0.10.1 for the correction", "known_error": "Twenty donors' levels were 0.13 eV from measured ones on average, but the eight deeper than 0.1 eV were 0.3 off and the worst 1.2. Any check of this hybrid's levels against measurement, here or in the notes, used r²SCAN's step from the supercell's highest filled level to the valence-band top. None was repeated with the hybrid's own step, which is used here. That step is calculated in our DFT code, and is taken to be the same in VASP."}, "notes": ["Charges from +1 to −1 were calculated, in a supercell of 52 atoms whose images lie 10.2 Å apart. There, at one mean-value k-point, away from Γ, VASP relaxed twelve defect structures with PBEsol, and then, with r²SCAN+rVV10, the best at each charge that the defect held. A relaxation stops, often at its first step in the second functional, once it is predicted to gain under 4 meV more in the first or 8 meV in the second, and that gain is counted. One that runs out of steps may have up to 50 meV left. The size correction (after Kumagai and Oba) uses a static permittivity of 35 to 97 by axis.", "Only the nearest neighbours are listed, so longer bonds may be left out."], "caution": "Some of these results are doubtful; see the notes after them.", "structure": {"cell": {"a": 14.494, "b": 7.68, "c": 6.749, "beta": 107.25}, "sites": [["Zr", "2a", 0, 0, 0], ["Zr", "4h", 0, 0.2623, 0.5], ["Sn", "4i", 0.2513, 0, 0.8341], ["Se", "4i", 0.1093, 0, 0.3982], ["Se", "4i", 0.3835, 0, 0.5614], ["Se", "8j", 0.1119, 0.2426, 0.9013]], "relaxed_in": "r²SCAN+rVV10", "starting_structure": "a calculated one from the Alexandria database"}, "values": {"host_band_gap_eV": 0.9, "stable_charges": [1, 0], "further_charges_may_be_stable": true, "transition_levels": [{"charges": "+1/0", "above_valence_band_eV": null, "below_conduction_band_eV": null}]}, "ground_state": {"method": "r²SCAN+rVV10", "program": "our DFT code", "energy_above_hull_meV_per_atom": 82, "magnetic_order": "none"}, "notes_on_the_results": {"notes": ["VASP then ran HSE06 on three of the defect's structures and on the perfect cell, with the atoms held. Those are the states that were stable in r²SCAN or might become so, and the hybrid hasn't tested any other charge. The valence-band top is the perfect cell's highest level, moved by HSE06's own step from its k-point to the true top, and the gap of 0.9 eV is HSE06's by our DFT code. These values leave out spin–orbit coupling, which hardly changes the ground state's gap. The step from the perfect cell's highest filled level to the valence-band top is 0.50 eV, by two HSE06 runs in our DFT code on r²SCAN+rVV10's structures: the perfect supercell at its one k-point, and the crystal's own cell on a k-mesh. Having only one k-point shifts that level, usually downwards through the exact exchange, and counting the step from it cancels that error.", "A carrier that is widely spread in r²SCAN isn't shown to be localised in the hybrid. In so small a cell its exchange with itself and the size correction then make its level too deep, so that isn't settled.", "As the Fermi level rises through the gap, the defect's charge goes from +1 to 0. (+1/0) isn't settled, and came out 0.83 eV above the valence-band top and 0.07 eV below the conduction-band bottom. No negative state was found to be stable in the gap (though the crossing (0/−1) lies only 0.11 eV inside the conduction band).", "Counting from the valence-band top, the study from r²SCAN+rVV10's energies, in the same gap, has (+1/0) at 0.88 eV.", "At a charge of +1, it has 6 Se at 2.78 to 3.04 Å, where Sn had 6 Se at 2.88 to 3.05 Å. At a charge of 0, with one unpaired electron and 44% of the atoms' spin on one Sb and one Zr, it has 6 Se at 2.82 to 3.28 Å, where Sn had 6 Se at 2.88 to 3.05 Å.", "At a charge of −1 the extra electrons spread widely from each of the search's usual starting structures that settled in PBEsol, whose conduction band lies too low. So four distorted starting structures were relaxed again at a k-point where that band lies 0.22 eV higher. The lowest structure that kept those electrons localised gave no such state back at the usual k-point, with its atoms held. A DX centre isn't ruled out.", "The remaining notes are on the crystal's structure and ground state.", "At its size, the gap in r²SCAN+rVV10 is typically 20 to 40% too narrow, by our tests, and can be under half the real one."]}, "run_times": {"this_property": ["Our DFT code, r²SCAN single point, 2 runs (13 atoms): 13 s (30 k-points) and 20 s (120 k-points) on 4 vCPUs (Intel Xeon).", "Our DFT code, r²SCAN single point with band energies, 2 runs (13 atoms, 72 k-points): 12 s (bands at 37 k-points) and 16 s (bands at 117 k-points) on 16 vCPUs (AMD EPYC).", "Our DFT code, r²SCAN single point with band energies, 2 runs (13 atoms): 17 s (60 k-points, bands at 4 k-points) and 19 s (72 k-points, bands at 17 k-points) on 4 vCPUs.", "Our DFT code, HSE06 single point with band energies (13 atoms, 48 k-points, bands at 3 k-points): 7.1 min on 16 vCPUs (Intel Xeon).", "Our DFT code, r²SCAN DFPT Γ-point phonons, permittivity and Born charges with their ground state (13 atoms, 72 k-points, 252-point k-mesh for the density and further k-points of its own for the field's response): 5.4 min on 16 vCPUs (Intel Xeon).", "pydefect, finite-size charge corrections, 14 runs: 2 to 3 s each on 4 vCPUs, summing to 35 s.", "Our DFT code, HSE06 single point of the perfect supercell for the step to the valence-band top (52 atoms, 1 k-point): 15 s on 16 vCPUs (Intel Xeon).", "Our DFT code, HSE06 single point with band edges for the step to the valence-band top (13 atoms, 64 k-points): 18 s on 16 vCPUs (Intel Xeon).", "Its runs, timed or not, include those on the perfect crystal, and the semilocal search for the defect's structures."]}}